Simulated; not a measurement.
{"formula": "Li2ZnSiO4", "space_group": "P2_1/c", "property": "elastic stiffness", "method": {"name": "r²SCAN, from the stresses under strains of about 1% with the atoms relaxed, at 0 K", "program": "dft", "known_error": "In our tests of r²SCAN on semiconductors and insulators without moments, the bulk modulus was typically 6% from the measured one (167 crystals), and the shear modulus 4%, mostly too high (57)."}, "notes": ["The constants are the independent ones, in Voigt's notation, with x along a and y in the plane of a and b.", "The first three moduli are a polycrystal's, as Hill's means of Reuss's and Voigt's bounds, and they give the sound speeds and the Debye temperature. The hydrostatic bulk modulus is a single crystal's, in the limit of zero pressure. The minimum conductivity is Cahill's estimate of what vibrations alone would carry in the same solid fully disordered, at high temperature, and isn't the crystal's.", "An elastically stable crystal can still have unstable vibrations.", "The remaining notes are on the crystal's structure and ground state.", "A real form can lie above another if it is made at high pressure or temperature. DFT can also misrank two forms, as r²SCAN puts rutile above anatase, and hcp Co above bcc.", "The gap in r²SCAN is typically 20 to 30% too narrow, by our tests."], "caution": "The crystal's structure or ground state is in some doubt; see the notes after the results.", "values": {"bulk_modulus_GPa": 98.6, "shear_modulus_GPa": 49.0, "young_modulus_GPa": 126, "poisson_ratio": 0.29, "elastically_stable": true, "elastic_constants_GPa": {"C11": 150, "C12": 58.9, "C13": 62.1, "C22": 179, "C23": 87.6, "C33": 150, "C44": 50.2, "C55": 59.8, "C66": 48.6, "C15": 4.3, "C25": 3.8, "C35": 6.1, "C46": 1.0}, "density_g_per_cm3": 3.42, "hydrostatic_bulk_modulus_GPa": 97.6, "bulk_modulus_bounds_GPa": [97.6, 99.5], "shear_modulus_bounds_GPa": [48.2, 49.7], "universal_anisotropy_index": 0.18, "bulk_over_shear_modulus": 2.01, "young_moduli_along_x_y_z_GPa": [120, 124, 98.3], "linear_compressibilities_along_x_y_z_per_TPa": [4.27, 2.5, 3.47], "longitudinal_sound_speed_km_per_s": 6.92, "transverse_sound_speed_km_per_s": 3.78, "mean_sound_speed_km_per_s": 4.22, "debye_temperature_K": 575, "minimum_lattice_thermal_conductivity_W_per_m_K": 1.7}, "structure": {"cell": {"a": 5.023, "b": 10.603, "c": 7.97, "beta": 128.45}, "sites": [["Li", "4e", 0.0388, 0.0761, 0.2405], ["Li", "4e", 0.1843, 0.1634, 0.9944], ["Zn", "4e", 0.3099, 0.665, 0.0003], ["Si", "4e", 0.4345, 0.0874, 0.7471], ["O", "4e", 0.1075, 0.0893, 0.7466], ["O", "4e", 0.2443, 0.6604, 0.5388], ["O", "4e", 0.3252, 0.16, 0.5309], ["O", "4e", 0.4489, 0.0574, 0.2453]], "relaxed_in": "r²SCAN", "starting_structure": "a calculated one from the Materials Project"}, "ground_state": {"method": "r²SCAN", "program": "dft", "energy_above_hull_meV_per_atom": 6, "magnetic_order": "none"}, "notes_on_the_results": {"notes": ["The remaining notes are on the crystal's structure and ground state.", "The crystal lies 6 meV per atom above another structure of this formula, one from OQMD in space group Pc."]}, "run_times": {"this_property": ["r²SCAN relaxation in a fixed cell for the elastic constants, 9 runs (32 atoms, 60 k-points): from 11 s (2 steps) to 28 s (5 steps) on 16 vCPUs (AMD EPYC), summing to 3.0 min."]}}